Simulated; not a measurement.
{"title": "Selective deposition: binding and first reactions of GeH₄ [germane] on bare Si(100), with buckled dimers (p(2×2))", "notation": "A star marks what is bound to the surface.", "series": [{"series": "Selective deposition: GeH₄ [germane] on each surface", "what_changes": "the surface"}, {"series": "Selective deposition: each precursor on bare Si(100), with buckled dimers (p(2×2))", "what_changes": "the precursor"}], "method": {"slab": "The slab was cut from the bulk crystal, with 7 atomic layers and an H-capped back. The lowest 2 layers and their H are held. For this record DFT relaxed all but the 32 held atoms of the slab's 72 (Si₅₆H₁₆), in a periodic cell of 10.87 by 10.87 Å at 90° (1.18 nm²) that is 27.5 Å high.", "dft": "Plane-wave PAW DFT, with a cutoff of 510 eV (around which the plane waves fade out), a 2×2 mesh of k-points shifted from Γ by 0.5 and 0.5 of a step, Gaussian smearing of 0.01 eV and a dipole correction. Each gas is one molecule in a box, at the same cutoff. Structures were converged on r²SCAN+rVV10's own forces, to 0.03 eV/Å unless a doubt says otherwise, by our optimiser, in which a learned potential only chooses the next point. Each energy is then a single point with a search for lower electronic states, magnetic ones included. The values in HSE06-D3(BJ), optB88-vdW and rev-vdW-DF2 are such single points on r²SCAN+rVV10's structures, and not those methods' own minima or saddles. ωB97M-V was run only where r²SCAN+rVV10 gives the slab a gap of over 1.2 eV in all the states concerned.", "search_for_poses": "Poses of the whole molecule were proposed by the learned potential PET-MAD-S 1.6.0 and another learned potential, from 208 starts and by brief heating. DFT relaxed 6 of the lowest. The bound state is the lowest that stayed whole, of those and of the reactions' own starts, and a lower one may exist.", "search_for_reactions": "The sorts of reaction were chosen by rule, from the molecule's groups and the face's sites. Each was searched with the potential PET-MAD (PET-MAD-S 1.6, learned from r²SCAN without spin), with D3(BJ) added, from many docked starts at a few sites of each kind and from the lowest poses, by climbing from half-made bonds and by driving them. A second search with a learned potential proposed further paths. DFT followed the likeliest paths of the likeliest sorts, going by their tops and by how firmly their products are held. A product is its own path's, where one was joined, and a lower one may lie at another site. A saddle has a negative curvature in DFT, and was followed down on both sides. No barrier was searched for between the gas, the bound state and a path's own start. A lower path, or another reaction altogether, may exist.", "warnings": "The optimiser's points go through the program's interface for dynamics, which can warn of a trajectory's energy whenever the search jumps to an unrelated structure. A real change of electronic state at a given structure shows against its single point, and is then listed as a doubt.", "states": "All of these are r²SCAN+rVV10's, unless a key names another method. An atom's number is its place in the cell, and a bonded neighbour is any atom within about 1.3 times the sum of the covalent radii, which at a saddle can be a mere contact. Energies count from the surface before the step, with any arriving gas far away. An imaginary wavenumber is from DFT's curvature along a direction that the optimiser's model gave, so its size is a lower limit. Bader's charges are left out where their basins were doubtful, and on a slab with covalent bonds between like atoms, where their signs can mislead. Löwdin's are on another scale, and are too positive by the electrons that their orbitals miss, as their mean shows. Atoms' moments are Hirshfeld's. A slab's gap and edges are those of the whole thin slab at its k-points, surface states and underside included, so they aren't the material's own. Those points omit Γ, so they can overstate even the slab's gap, and serve only to compare states. Where a molecule has no bound empty level, its LUMO is a state of its box. The dipole is the whole cell's, and is positive where its positive end is on top. Lists of vibrations hold the other atoms still, and so can give a smaller imaginary one. Positions are those of the molecule and the atoms that hold it, with the vacuum along +z."}, "known_errors": ["This method's transition states missed our check against measurements: r²SCAN+rVV10 put 18 of 19, mostly of small molecules on silicon and metals, lower against the gas than experiments do, and was off by 0.38 eV on average (76% of their mean size, or 3.7 decades in a rate at 250 °C), and rev-vdW-DF2 by 0.30 eV (59%). A second check judged r²SCAN+rVV10's mean errors by pass marks that we fixed beforehand. Its measurements are mostly of small molecules, and its desorptions mostly of weakly bound ones, near 200 K. The 55 free-energy barriers to desorption from metals were 22% off, mostly too high, which passes, but is no better than guessing one value for all (rev-vdW-DF2 was 30% off, mostly too low, and misses). Without Au and Ag r²SCAN+rVV10's error is 32%, which would miss. The 31 on bare oxides and graphite were 18% off, which passes (rev-vdW-DF2 was 29% off, and misses). The 20 prefactors of desorption were 1.5 decades off, mostly too high, which only just passes, but is no better than guessing one value for all. The 16 free-energy barriers to a first reaction on metals were 26% off, mostly too low, which misses (rev-vdW-DF2 was 26% off, mostly too low, and misses). The 14 free-energy barriers to a layer's decomposition on metals were 51% off, mostly too high, which misses, and is no better than guessing one value for all (rev-vdW-DF2 was 50% off, and misses). The worst was four times too high, in a perfect layer that left its fragments no free site, and 3 more layers gave no value. The 10 chances that a precursor reacts at a collision were 4.2 decades off, too high in 8, which misses, and is no better than guessing one value for all (rev-vdW-DF2 was 4.0 decades off, too high in 8, and misses). About half of those references are our estimates from the dose that saturates a face, whereas the calculation is for its best site. The 12 chances that H₂ or CH₄ reacts at a collision with a metal were 1.6 decades off, too high in 12, which passes (rev-vdW-DF2 was 1.0 decades off, too high in 10, and passes). The 43 full layers' densities were 27% off, which misses. On metals the outcome was right for 42 of 43 molecules that react on heating, and 18 of 27 that leave whole, which misses. Another 5 of its slowest cases hadn't ended. No rate was checked for a precursor of Mo, Ru or Hf, on a native oxide, or for any precursor on a layer.", "In r²SCAN+rVV10, 39 bound states moved by 0.02 eV on average (1% of the binding), and by 0.2 eV at most. The tops of 34 fastest reactions moved by 0.11 eV (11% of the barrier): four were lower by 0.1 to 0.5 eV, and three were higher, the worst by 0.8 and 1.2 eV. Once a slower reaction's top fell by 0.5 eV, which made it the fastest. Both searches share their potentials and their rules for sites, so they can miss the same path.", "Outside the rates, energies are electronic ones, extrapolated to no smearing, with no zero-point, thermal or entropy terms and no spin–orbit coupling. They hold for this slab and coverage, and the slab's size wasn't varied for this case.", "The face is one ideal slab, without steps, defects or impurities other than any that its description names, and it carries one such molecule in each cell.", "These are calculated steps on ideal slabs, and no forecast of whether or where a film grows, even where the methods agree. A rule that we built on such steps called 22 of 50 published cases of selective deposition rightly (44%), where always saying “no selectivity” gets 25."], "doubts": ["The p(2×2) buckling stands in for the real face's closely related c(4×2).", "Scissions were searched for within a row of dimers. One across the trough between two rows is given only if a pose fell that way, and its top might be lower, as one molecule's was by 0.25 eV."], "binding": {"value": {"quantity": "adsorption energy, which is negative where it binds. With its sign turned it's the barrier to desorption, if none lies in the way of adsorption", "eV": {"r²SCAN+rVV10": -0.48, "HSE06-D3(BJ)": -0.6, "optB88-vdW": -0.48, "rev-vdW-DF2": -0.42}, "agreement": "The slab's 4 methods with dispersion agree on the sign, and span 0.18 eV, or 38% of r²SCAN+rVV10's value."}, "relaxed_poses_above_the_lowest_in_r²SCAN+rVV10_eV": "0.00 (it reacted), 1.52, 1.52, 1.52, 1.53, 1.82. These are the relaxations' own energies, before any search for a lower magnetic state.", "held_by": "one of its H, which bridges to the face's Si", "shortest_distances_Å": {"its H to the face's Si": 1.78}, "its_most_stretched_bond": "Ge–H, by 7%", "states": {"the surface alone": {"bonded_neighbours_Å": {"Si51": "Si46 2.33, Si43 2.33, Si56 2.34"}, "loewdin_charges_e": {"Si51": 0.24, "mean of all atoms": 0.04}, "gap_eV": {"r²SCAN+rVV10": 0.45, "HSE06-D3(BJ)": 0.81}, "band_edges_from_the_vacuum_eV": {"r²SCAN+rVV10": {"highest_filled": -5.35, "lowest_empty": -4.9}, "HSE06-D3(BJ)": {"highest_filled": -5.51, "lowest_empty": -4.7}}, "dipole_e_Å": -0.23}, "the free molecule": {"bonded_neighbours_Å": {"Ge73": "H75 1.52, H77 1.52, H76 1.52, H74 1.52", "H77": "Ge73 1.52"}, "loewdin_charges_e": {"Ge73": 0.39, "H77": -0.04, "mean of all atoms": 0.04}, "homo_lumo_gap_eV": {"r²SCAN+rVV10": 8.5, "HSE06-D3(BJ)": 8.66}}, "the bound molecule": {"bonded_neighbours_Å": {"Si51": "H77 1.78, Si43 2.35, Si46 2.35, Si56 2.40", "Ge73": "H74 1.51, H75 1.51, H76 1.52, H77 1.62", "H77": "Ge73 1.62, Si51 1.78"}, "loewdin_charges_e": {"Si51": 0.23, "Ge73": 0.51, "H77": -0.05, "mean of all atoms": 0.04}, "gap_eV": {"r²SCAN+rVV10": 0.59, "HSE06-D3(BJ)": 0.95}, "dipole_e_Å": 0.09}}, "vibrations": {"method": "r²SCAN+rVV10, harmonic, with imaginary wavenumbers written as negative", "moving_atoms": "H4GeSi", "zero_point_energy_less_the_reactants_eV": 0.02, "wavenumbers_per_cm": [2216, 2198, 2158, 1650, 1018, 864, 827, 764, 703, 420, 374, 319, 317, 221, 125, 81, 40, 29]}, "positions_Å": "Si43 4.05 12.38 13.73; Si46 1.21 9.54 13.73; Si51 2.05 11.54 14.66; Si56 0.41 13.18 15.27; Ge73 3.56 10.03 16.85; H74 3.07 8.71 16.30; H75 4.88 10.52 16.30; H76 3.45 10.14 18.36; H77 2.47 11.12 16.34"}, "notes_on_the_binding": ["HSE06-D3(BJ)'s values are less sure, since the program warned of the surface alone and the bound molecule (dispersion reference change)."], "reactions": [{"sort": "scission of its Ge–H bond", "equation": "GeH₄ → GeH₃* + H*", "reacting_bonds": {"where_the_path's_search_began": "with the molecule's Ge brought to a Si atom bonded to three Si, and its H to a Si atom bonded to three Si, across the bond between those", "bonds_to_form": ["Ge73–Si50", "H74–Si53"], "bonds_to_break": ["Ge73–H74"], "bonds_free_to_break_or_stay": ["Si50–Si53"]}, "outcome": "One saddle was found on the path.", "values": [{"quantity": "barrier, from the bound molecule to the highest saddle", "eV": {"r²SCAN+rVV10": 0.35, "HSE06-D3(BJ)": 0.4, "optB88-vdW": 0.39, "rev-vdW-DF2": 0.37}, "agreement": "The slab's 4 methods with dispersion span 0.05 eV, or 14% of r²SCAN+rVV10's value."}, {"quantity": "energy of the highest saddle, from the reactants apart", "eV": {"r²SCAN+rVV10": -0.13, "HSE06-D3(BJ)": -0.21, "optB88-vdW": -0.09, "rev-vdW-DF2": -0.06}, "agreement": "The slab's 4 methods with dispersion agree on the sign, and span 0.15 eV, or 115% of r²SCAN+rVV10's value."}, {"quantity": "reaction energy with all the products on the surface, from the reactants apart", "eV": {"r²SCAN+rVV10": -2.37, "HSE06-D3(BJ)": -2.42, "optB88-vdW": -2.23, "rev-vdW-DF2": -2.14}, "agreement": "The slab's 4 methods with dispersion agree on the sign, and span 0.28 eV, or 12% of r²SCAN+rVV10's value."}], "notes": ["HSE06-D3(BJ)'s values are less sure, since the program warned of the surface before the step, the path's start, the saddle and the path's end (dispersion reference change)."], "states": [{"state": "the path's start", "is": "a minimum", "energy_eV": -0.44, "lengths_Å": {"Ge73–Si50": 3.8, "H74–Si53": 1.79, "Ge73–H74": 1.6, "Si50–Si53": 2.4}, "bonded_neighbours_Å": {"Si50": "Si41 2.39, Si42 2.39, Si53 2.40", "Si53": "H74 1.79, Si44 2.35, Si45 2.35, Si50 2.40", "Ge73": "H77 1.51, H75 1.51, H76 1.52, H74 1.60", "H74": "Ge73 1.60, Si53 1.79"}, "loewdin_charges_e": {"Si50": -0.19, "Si53": 0.24, "Ge73": 0.51, "H74": -0.06, "mean of all atoms": 0.04}, "gap_eV": {"r²SCAN+rVV10": 0.57, "HSE06-D3(BJ)": 0.93}, "dipole_e_Å": 0.21}, {"state": "the saddle", "is": "a saddle", "energy_eV": -0.13, "lengths_Å": {"Ge73–Si50": 2.97, "H74–Si53": 1.6, "Ge73–H74": 1.81, "Si50–Si53": 2.4}, "angles_deg": {"H74–Ge73–Si50": 75, "Si53–Si50–Ge73": 66, "Ge73–H74–Si53": 121, "Si50–Si53–H74": 97}, "imaginary_wavenumber_per_cm": 209, "bonded_neighbours_Å": {"Si50": "Si41 2.37, Si42 2.37, Si53 2.40, Ge73 2.97", "Si53": "H74 1.60, Si44 2.35, Si45 2.35, Si50 2.40, Ge73 2.98", "Ge73": "H75 1.52, H77 1.52, H76 1.54, H74 1.81, Si50 2.97, Si53 2.98", "H74": "Si53 1.60, Ge73 1.81"}, "loewdin_charges_e": {"Si50": -0.17, "Si53": 0.21, "Ge73": 0.5, "H74": -0.05, "mean of all atoms": 0.04}, "gap_eV": {"r²SCAN+rVV10": 0.62, "HSE06-D3(BJ)": 0.97}, "dipole_e_Å": 0.13}, {"state": "the path's end", "is": "a minimum", "energy_eV": -2.37, "lengths_Å": {"Ge73–Si50": 2.38, "H74–Si53": 1.49, "Ge73–H74": 3.96, "Si50–Si53": 2.41}, "bonded_neighbours_Å": {"Si50": "Si42 2.36, Si41 2.36, Si53 2.41, Ge73 2.38", "Si53": "H74 1.49, Si45 2.36, Si44 2.36, Si50 2.41", "Ge73": "H76 1.52, H75 1.53, H77 1.53, Si50 2.38", "H74": "Si53 1.49"}, "loewdin_charges_e": {"Si50": 0.05, "Si53": 0.16, "Ge73": 0.26, "H74": -0.04, "mean of all atoms": 0.04}, "gap_eV": {"r²SCAN+rVV10": 0.61, "HSE06-D3(BJ)": 0.97}, "dipole_e_Å": -0.13}], "vibrations_at_its_top": {"method": "r²SCAN+rVV10, harmonic, with imaginary wavenumbers written as negative", "moving_atoms": "H4GeSi2", "zero_point_energy_less_the_reactants_eV": -0.01, "wavenumbers_per_cm": [2187, 2143, 2071, 1686, 913, 888, 783, 724, 561, 412, 401, 367, 360, 305, 253, 220, 151, 110, 85, 18, -209]}, "positions_Å": {"the saddle": "Si41 4.21 6.78 13.75; Si42 6.81 9.39 13.75; Si44 6.64 4.08 13.73; Si45 9.51 6.95 13.73; Si50 5.91 7.68 15.13; Si53 7.58 6.01 14.70; Ge73 7.07 6.49 17.59; H74 7.92 5.67 16.22; H75 7.49 7.91 17.90; H76 7.99 5.53 18.36; H77 5.63 6.08 17.86", "the path's end": "Si41 4.19 6.75 13.71; Si42 6.84 9.40 13.71; Si44 6.68 4.13 13.76; Si45 9.46 6.92 13.76; Si50 5.98 7.61 14.98; Si53 7.68 5.91 14.94; Ge73 5.30 8.30 17.15; H74 8.04 5.55 16.34; H75 5.62 9.78 17.35; H76 6.02 7.49 18.23; H77 3.79 8.10 17.31"}}, {"sort": "a reaction in which its Ge–H bond parts", "equation": "GeH₄ → GeH₃* + H*", "reacting_bonds": {"where_the_product's_search_began": "as in a pose that reacted while it was relaxed", "bonds_to_form": ["Ge73–Si50", "H77–Si51"], "bonds_to_break": ["Ge73–H77"]}, "outcome": "No path for this step was found, so the barrier is unknown. The search ended thus: “The path has a hump, at which no saddle was found.” The product is the lowest that a separate search with the potential found, relaxed by DFT. The product leaves two lone dangling bonds, and was relaxed again with an unpaired electron on each, which is lower and gives the reaction energy.", "values": [{"quantity": "reaction energy with all the products on the surface, from the reactants apart", "eV": {"r²SCAN+rVV10": -2.2, "HSE06-D3(BJ)": -2.2, "optB88-vdW": -1.88, "rev-vdW-DF2": -1.76}, "agreement": "The slab's 4 methods with dispersion agree on the sign, and span 0.44 eV, or 20% of r²SCAN+rVV10's value."}], "notes": ["HSE06-D3(BJ)'s values are less sure, since the program warned of the surface before the step, the surface after the step and the settled product (dispersion reference change)."], "states": [{"state": "the settled product", "bonded_neighbours_Å": {"Si50": "Si41 2.36, Si42 2.36, Si53 2.39, Ge73 2.37", "Si51": "H77 1.49, Si46 2.35, Si43 2.35, Si56 2.40", "Ge73": "H76 1.53, H74 1.53, H75 1.53, Si50 2.37", "H77": "Si51 1.49"}, "loewdin_charges_e": {"Si50": 0.07, "Si51": 0.16, "Ge73": 0.27, "H77": -0.04, "mean of all atoms": 0.04}, "moments_muB": {"cell": 2.0, "Si53": 0.58, "Si56": 0.58}, "gap_eV": {"r²SCAN+rVV10": 0.52, "HSE06-D3(BJ)": 0.83}, "dipole_e_Å": -0.09}]}], "rates": {"about": "Rates are by transition-state theory, from each named method's energies on r²SCAN+rVV10's structures, with a value for each temperature. The spread is the range of the methods' logarithms. rev-vdW-DF2 and optB88-vdW are close kin, so their agreement shows little. Gases are ideal, with their translation, rigid rotation, symmetry number and spin. Calculated vibrations are r²SCAN+rVV10's harmonic ones, of the whole molecule and of the surface's light atoms that it engages. A small imaginary one counts as real, and any under 50 cm⁻¹ is raised to that. Every site is taken to cover 0.2 nm², to match the calculated one, to ignore its neighbours and to trap each molecule that strikes it while it's empty. Desorption follows from that by detailed balance. “At once” marks a constant over kT/h, about 10¹³ s⁻¹, where this theory fails and no spread is given. A reaction's rate is how fast an unreacted site is converted for good, if that were its only reaction. A product can fall back until its by-product leaves, or until a further step uses it up, which is assumed to take a second. Only the time that a site spends unreacted is counted, so a rate can exceed that step's. The rate includes the wait for a molecule, so it can't exceed the collisions, and methods that all reach that limit may still differ on the barrier. Tunnelling, other conformers and a weakly bound molecule's free gliding are left out, so the spread isn't the whole error. These are single steps on an ideal face, and not rates of growth.", "celsius": [150, 250, 350, 450], "gas_pressure_Pa": 10, "log10_collisions_with_a_site_per_second": [4.5, 4.4, 4.4, 4.3], "the_whole_molecule": {"vibrations": "calculated", "entropy_of_adsorption_J_per_mol_K_at_250_C_and_1_bar": -126, "desorption": {"log10_prefactor_per_second_at_250_C": 14.8, "arrhenius_activation_energy_eV_at_250_C": {"r²SCAN+rVV10": 0.39, "rev-vdW-DF2": 0.34, "optB88-vdW": 0.39, "HSE06-D3(BJ)": 0.52}, "log10_rate_constant_per_second": {"r²SCAN+rVV10": [10.1, 11.0, 11.6, 12.0], "rev-vdW-DF2": [10.8, 11.6, 12.1, 12.4], "optB88-vdW": [10.2, 11.1, 11.6, 12.0], "HSE06-D3(BJ)": [8.6, 9.8, 10.6, 11.2], "spread": [2.2, 1.8, 1.5, 1.2]}}, "log10_share_of_sites_taken_if_it_did_not_react": {"r²SCAN+rVV10": [-5.6, -6.6, -7.2, -7.7], "rev-vdW-DF2": [-6.3, -7.1, -7.7, -8.0], "optB88-vdW": [-5.7, -6.6, -7.3, -7.7], "HSE06-D3(BJ)": [-4.2, -5.4, -6.2, -6.8], "spread": [2.1, 1.7, 1.5, 1.2]}}, "reactions": [{"equation": "GeH₄ → GeH₃* + H*", "vibrations": "calculated", "over_its_transition_state_from_the_bound_molecule": {"log10_prefactor_per_second_at_250_C": 12.3, "arrhenius_activation_energy_eV_at_250_C": {"r²SCAN+rVV10": 0.33, "rev-vdW-DF2": 0.35, "optB88-vdW": 0.37, "HSE06-D3(BJ)": 0.38}, "log10_rate_constant_per_second": {"r²SCAN+rVV10": [8.4, 9.2, 9.7, 10.0], "rev-vdW-DF2": [8.2, 9.0, 9.5, 9.9], "optB88-vdW": [8.0, 8.8, 9.4, 9.8], "HSE06-D3(BJ)": [7.8, 8.7, 9.3, 9.7], "spread": [0.6, 0.5, 0.4, 0.3]}}, "log10_reverse_rate_constant_per_second": {"r²SCAN+rVV10": [-13.5, -8.5, -5.1, -2.6], "rev-vdW-DF2": [-11.7, -7.0, -3.8, -1.5], "optB88-vdW": [-12.4, -7.6, -4.3, -2.0], "HSE06-D3(BJ)": [-13.2, -8.3, -4.9, -2.4], "spread": [1.8, 1.5, 1.3, 1.1]}, "log10_chance_that_a_colliding_molecule_reacts_before_it_leaves": {"r²SCAN+rVV10": [-1.7, -1.9, -1.9, -2.0], "rev-vdW-DF2": [-2.6, -2.6, -2.5, -2.5], "optB88-vdW": [-2.2, -2.3, -2.3, -2.3], "HSE06-D3(BJ)": [-0.9, -1.2, -1.4, -1.5], "spread": [1.7, 1.4, 1.1, 1.0]}, "log10_rate_per_site_per_second_if_it_were_the_only_reaction": {"r²SCAN+rVV10": [2.8, 2.6, 2.4, 2.4], "rev-vdW-DF2": [1.9, 1.8, 1.8, 1.8], "optB88-vdW": [2.3, 2.2, 2.1, 2.1], "HSE06-D3(BJ)": [3.6, 3.2, 3.0, 2.9], "spread": [1.7, 1.4, 1.2, 1.1]}}, {"equation": "GeH₄ → GeH₃* + H*", "note": "No path was found, so it has no rate."}]}, "run_times": ["placing of the adsorbate's starts, by geometry alone: 2 s on 4 vCPUs (Intel Xeon).", "relaxations with a learned potential, and not DFT, 2 runs (77 atoms): 2 to 16 s each on one shared H100.", "anneals by molecular dynamics, and relaxations with a learned potential, and not DFT, 3 runs (77 atoms): 29 to 55 s each on one shared H100.", "search for poses with the learned potential PET-MAD-S 1.6.0 and D3 (77 atoms): 606 s on 16 vCPUs (Intel Xeon).", "r²SCAN+rVV10 relaxation, with the learned potential PET-MAD choosing the steps, 13 runs (72 to 77 atoms): 48 to 401 s each on 16 vCPUs (AMD EPYC, Intel Xeon).", "r²SCAN+rVV10 single point, with a search for lower electronic states, 12 runs (72 to 77 atoms): 65 to 274 s each on 16 vCPUs (AMD EPYC, Intel Xeon).", "r²SCAN+rVV10 relaxation of a molecule in the DFT code, with the learned potential PET-MAD choosing the steps (5 atoms): 23 s on 8 vCPUs (AMD EPYC).", "r²SCAN+rVV10 single point of a molecule in the DFT code, with a search for lower electronic states (5 atoms): 32 s on 8 vCPUs (AMD EPYC).", "search for the step's paths with the learned potential PET-MAD and D3(BJ) (77 atoms): 2,782 s on 16 vCPUs (AMD EPYC).", "first guesses at the step's saddles with the learned potential PET-MAD and D3(BJ) (77 atoms): 165 s on 16 vCPUs (Intel Xeon).", "searches for saddles and their ends with a learned potential, and not DFT, 3 runs (77 atoms): 7 to 108 s each on one shared H100.", "turning groups about their bonds, with no energies: 2 s on 4 vCPUs (AMD EPYC).", "checks of the proposed structures with the learned potential PET-MAD and D3(BJ) (77 atoms): 130 s on 8 vCPUs (AMD EPYC).", "r²SCAN+rVV10 search for saddles and their ends in the DFT code, with the learned potential PET-MAD choosing the steps, 2 runs (77 atoms): 276 to 527 s each on 32 vCPUs (AMD EPYC).", "rev-vdW-DF2 single point of a molecule in the DFT code, with a search for lower electronic states (5 atoms): 31 s on 8 vCPUs (Intel Xeon).", "optB88-vdW single point of a molecule in the DFT code, with a search for lower electronic states (5 atoms): 32 s on 8 vCPUs (Intel Xeon).", "HSE06-D3(BJ) single point of a molecule in the DFT code, with a search for lower electronic states (5 atoms): 35 s on 8 vCPUs (Intel Xeon).", "rev-vdW-DF2 single point, with a search for lower electronic states, 5 runs (72 to 77 atoms): 58 to 138 s each on 16 vCPUs (AMD EPYC, Intel Xeon).", "optB88-vdW single point, with a search for lower electronic states, 5 runs (72 to 77 atoms): 57 to 140 s each on 16 vCPUs (AMD EPYC, Intel Xeon).", "HSE06-D3(BJ) single point, with a search for lower electronic states, 5 runs (72 to 77 atoms): 183 to 539 s each on 16 vCPUs (AMD EPYC, Intel Xeon).", "rev-vdW-DF2 single points on 3 structures in the DFT code, with a search for lower electronic states (77 atoms): 148 s on 16 vCPUs (AMD EPYC).", "optB88-vdW single points on 3 structures in the DFT code, with a search for lower electronic states (77 atoms): 336 s on 16 vCPUs (Intel Xeon).", "HSE06-D3(BJ) single points on 3 structures in the DFT code, with a search for lower electronic states (77 atoms): 1,670 s on 16 vCPUs (Intel Xeon).", "r²SCAN+rVV10 search near a path's top in the DFT code, with the learned potential PET-MAD choosing the steps (77 atoms): 68 s on 16 vCPUs (AMD EPYC).", "r²SCAN+rVV10 force constants by finite differences in the DFT code, 7 runs (72 to 77 atoms): 49 to 676 s each on 16 vCPUs (AMD EPYC, Intel Xeon).", "r²SCAN+rVV10 force constants by finite differences in the DFT code (5 atoms): 442 s on 8 vCPUs (Intel Xeon)."]}